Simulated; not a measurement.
{"formula": "HfCoRuIn", "space_group": "F-43m", "property": "optical response and colour of a metal", "method": {"name": "r²SCAN", "program": "dft", "known_error": "In our tests on 21 metals, its reflectance near 633 nm missed the measured one by 4 percentage points in the median, but by 19 to 28 in copper, TiN and AuAl₂, and in an earlier test by 38 in VN."}, "notes": ["The spectrum is that of independent particles, without local fields or spin–orbit coupling. The free electrons' damping isn't calculated, but taken as 0.1 eV. The transitions between bands are smeared by 0.1 eV, and their lifetimes, which would smooth peaks and dips, are left out.", "A reflectance is a flat surface's at normal incidence, and the colour is that of its mirror reflection in daylight. They and ε are means over polarisations. The film is free-standing and has that mean ε, and the sunlight is AM1.5G. The sphere is far smaller than the wavelength, and a value for a range is a mean over photon energy. The dip is the lowest clear local minimum from 390 to 750 nm, and its place is only rough.", "These are the figures of the magnetic order that is given, and can change much with that order. The plasma energy and colour can be far off if the moments are false. Its magnetic order, with its orbitals, has less symmetry than the structure, and so adds to any difference between polarisations. Domains, or warmth, would average that part out.", "The remaining notes are on the crystal's structure and ground state.", "r²SCAN puts the magnetic metals Cr, Fe and Co too low in energy beside many of their compounds, so one that has been made can seem unstable, most of all where that element is among its competing phases.", "A non-collinear magnetic order, of which none was calculated, may be lower.", "r²SCAN can give a metal moments that are too large, or that the real one lacks, and can choose the wrong order."], "caution": "Some of these results are doubtful; see the notes after them.", "values": {"unscreened_plasma_energy_of_free_electrons_eV": null, "lowest_plasmon_eV": null, "interband_onset_eV": null, "reflectance_percent": {"450 nm": 40, "550 nm": 51, "633 nm": 49, "650 nm": 47}, "permittivity_at_633_nm": {"ε1": 11, "ε2": 21}, "dip_in_reflectance": {"wavelength_nm": 470, "reflectance_percent": 37}, "interband_ε2": {"0.5 eV": 21, "0.75 eV": 27, "1 eV": 46, "1.25 eV": 54, "1.5 eV": 26, "2 eV": 23, "3 eV": 16, "5 eV": 11}, "colour_CIELAB": {"L*": 76, "a*": 3, "b*": 11, "C*": 11}, "sunlight_absorbed_by_an_opaque_piece_percent": 47, "daylight_through_a_10_nm_film_percent": 27, "width_of_hyperbolic_range_eV": null, "absorption_of_a_small_sphere_in_water_um2_per_um3": {"400 to 700 nm": 12, "700 to 1350 nm": 4.5}, "mean_interband_ε2_from_800_to_2500_nm": 37}, "structure": {"cell": {"a": 6.334}, "sites": [["Hf", "4a", 0, 0, 0], ["Co", "4c", 0.25, 0.25, 0.25], ["Ru", "4d", 0.75, 0.75, 0.75], ["In", "4b", 0.5, 0.5, 0.5]], "relaxed_in": "r²SCAN", "starting_structure": "a calculated one from the Open Quantum Materials Database"}, "ground_state": {"method": "r²SCAN", "program": "dft", "energy_above_hull_meV_per_atom": 88, "magnetic_order": "antiferromagnetic"}, "notes_on_the_results": {"notes": ["In this method it is a semimetal, whose few free carriers depend on how the Fermi level is smeared. Their plasma energy comes out about 1.3 eV, which is too rough to count as a value, and the plasmon gets none either.", "Up to 8 eV, the mean ε₂ of the transitions between bands has local peaks of 55 at 1.2 eV, 25 at 2.0 eV and 20 at 4.4 eV. It is already over 1 at 0.3 eV, the lowest energy that is looked at, so no onset is given.", "Between 0.5 and 5 eV, a small sphere of it in water absorbs with its most prominent peak at 2.32 eV, where its cross-section for each volume is 18 μm² per μm³ and ε is 0.53 + 12i for the polarisation that absorbs most. By 5 eV that cross-section has risen further, to 48. The sphere's plasmon needs ε₁ near −3.5 and a small ε₂.", "From 1.61 eV to 1.68 eV, ε₁ is negative for one polarisation and positive for another. But to count as hyperbolic it has to be larger in size than ε₂ in both, and no such range is 0.05 eV wide. Within that stretch it comes nearest at 1.65 eV, where ε is −2.3 + 17i at 55° from b and 2.3 + 17i at 43° from a.", "The order of its spins splits polarisations that the structure makes alike, so its contrast between polarisations and any hyperbolic range may owe something to that order, and aren't given as values."]}, "run_times": {"this_property": ["r²SCAN single point with independent-particle optics (8 atoms, 1,728 k-points, 141 bands, k·p interpolation between the k-points, spin-polarised): 2.9 min on 16 vCPUs (AMD EPYC)."]}}